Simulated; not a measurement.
{"formula": "FeSiB", "space_group": "C2/m", "property": "magnetocrystalline anisotropy and orbital moments", "method": {"name": "r²SCAN with spin–orbit coupling, in the projected form, by second variation, summed by tetrahedra", "program": "dft", "known_error": "On 20 ferromagnetic metals in our tests, given their measured structures and orders, it had the measured easy direction for 16 and the anisotropy constant within a factor of two for 10, but another order can reverse its sign. r²SCAN has no unique form for spins that can tilt. On 60 random magnets with small cells, in the DFT code but with smearing, older PAW data and coarser k-meshes, the spin–orbit part in its multicollinear form, which we trust less, differed from the projected form's by a median of 21%, and had the other sign for 6. In the projected form, second variation came within 10% of self-consistent runs for 56 of the 58 of those that had both."}, "notes": ["The anisotropy is for 0 K, and includes the dipolar energy. We haven't tested the orbital moments against measurements.", "The remaining notes are on the crystal's structure and ground state.", "r²SCAN puts the magnetic metals Cr, Fe and Co too low in energy beside many of their compounds, so one that has been made can seem unstable, most of all where that element is among its competing phases.", "r²SCAN can give a metal moments that are too large, or that the real one lacks, and can choose the wrong order."], "structure": {"cell": {"a": 7.061, "b": 3.176, "c": 5.625, "beta": 108.1}, "sites": [["Fe", "4i", 0.2298, 0, 0.3133], ["Si", "4i", 0.1142, 0, 0.8685], ["B", "4i", 0.4597, 0, 0.6346]], "relaxed_in": "r²SCAN", "starting_structure": "a calculated one from the Alexandria database"}, "values": {"anisotropy_constant_MJ_per_m3": 0.098, "anisotropy_energy_meV_per_magnetic_atom": 0.018, "easy_axis": "b", "hard_axis": "[0.61 0 1]", "direction_is_clear_of_the_k_point_error": true, "orbital_moments_μB": {"spins along b": {"Fe": 0.014}, "spins along [4 0 −3]": {"Fe": 0.017}}}, "ground_state": {"method": "r²SCAN", "program": "dft", "energy_above_hull_meV_per_atom": 58, "magnetic_order": "antiferromagnetic"}, "notes_on_the_results": {"notes": ["In the calculated order, spins are parallel out to 3.18 Å, and opposed in all of the Fe–Fe pairs at 3.74 Å and in all at 3.87 Å. The real crystal's pattern can be another.", "Spin–orbit coupling is added to the collinear state by second variation. In r²SCAN the spin moments within atomic spheres are Fe ±1.08 μB.", "The easiest direction is b. Spins along [4 0 −3] cost 0.0184 meV per magnetic atom more, and along [0.61 0 1], the hardest, 0.0601. The barrier between the first two is K = 0.098 MJ/m³, to within about 0.002 from the k-points and how they are summed.", "In meV per magnetic atom, the energy along [4 0 −3] less that along b is made of +0.0050 from spin–orbit coupling in second variation with smearing, −0.0004 from removing the smearing and +0.0138 from the dipolar fields between the atoms (without a sample's shape). Half the change in each element's spin–orbit energy is Fe +0.0054, Si −0.0001, B +0.0000. That splits what two elements cause together equally between them, and would add up to the first part if second order were exact.", "Orbital moments are means over a site's atoms, projected on orthogonalised (Löwdin) atomic orbitals, in second variation, and positive where parallel to the atom's spin.", "The dipolar part is summed over the spin density of the run without spin–orbit coupling. It leaves out each atom's field on itself, taking an atom to be all the points that lie nearest to it. With touching spheres as the atoms, it would be +0.0147 meV per magnetic atom, in place of +0.0138.", "In its projected form, r²SCAN sees the spin density only along the direction that is being tested, so a tilt of the spins away from that direction has no exchange field.", "The finest k-mesh has 3,600 points. The directions' energies are summed on it by tetrahedra, which have no smearing but converge more slowly with the k-mesh. The density, the spin and orbital moments and the elements' shares have a Gaussian smearing of 0.1 eV. The PAW data and the cutoff, of 561 eV, are the defaults of the DFT code."]}, "run_times": {"this_property": ["r²SCAN single point (12 atoms, 450 k-points, spin-polarised): 23 s on 4 vCPUs (Intel Xeon).", "NumPy and SciPy, dipolar sum over the spin density: 5 s on 4 vCPUs (Intel Xeon).", "r²SCAN single point with force-theorem magnetic anisotropy, continued from the converged state (12 atoms, 450 k-points, 3,600-point k-mesh for the non-self-consistent bands, spin-polarised): 6.9 min on 4 vCPUs (Intel Xeon).", "Together these used 29 vCPU-minutes."]}}